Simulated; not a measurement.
{"formula": "ScCo2AlC", "space_group": "Cmcm", "property": "electric field gradients and quadrupole couplings", "method": {"name": "r²SCAN", "program": "dft", "known_error": "In our tests on 74 crystals, 83 quadrupole couplings of various elements lay typically 10% from the measured ones, and within 25% four times in five, though small ones can be far off."}, "notes": ["The gradients are for atoms at rest. Vzz is the tensor's principal value of largest size. A coupling is the size of eQVzz/h, for the isotope's tabulated quadrupole moment Q (Stone, IAEA, INDC(NDS)-0833, 2021).", "The remaining notes are on the crystal's structure and ground state.", "r²SCAN puts the magnetic metals Cr, Fe and Co too low in energy beside many of their compounds, so one that has been made can seem unstable, most of all where that element is among its competing phases."], "caution": "Some of these results are doubtful; see the notes after them.", "values": {"sites": {"Sc": {"Vzz_1e21_V_per_m2": -0.65, "asymmetry": 0.2, "isotope": "45Sc", "quadrupole_coupling_size_MHz": 3.47, "highest_NQR_line_MHz": 0.741}, "Co": {"Vzz_1e21_V_per_m2": 5.0, "asymmetry": 0.84, "isotope": "59Co", "quadrupole_coupling_size_MHz": 50.8, "highest_NQR_line_MHz": 10.1}, "Al": {"Vzz_1e21_V_per_m2": 2.13, "asymmetry": 0.32, "Vzz_axis": "along b", "isotope": "27Al", "quadrupole_coupling_size_MHz": 7.53, "highest_NQR_line_MHz": 2.22}, "C": {"Vzz_1e21_V_per_m2": -2.92, "asymmetry": 0.35}}}, "structure": {"cell": {"a": 3.581, "b": 10.425, "c": 6.715}, "sites": [["Sc", "4c", 0, 0.4555, 0.25], ["Co", "8f", 0, 0.1602, 0.0568], ["Al", "4c", 0, 0.7332, 0.25], ["C", "4a", 0, 0, 0]], "relaxed_in": "r²SCAN", "starting_structure": "a calculated one from the Alexandria database"}, "ground_state": {"method": "r²SCAN", "program": "dft", "energy_above_hull_meV_per_atom": 170, "magnetic_order": "none"}, "notes_on_the_results": {"notes": ["By Löwdin's projections, Al's p orbital along the axis of Vzz holds 0.82 electrons, and the two across it 0.88 each on average. These counts move charge from anions to cations, so they compare only between sites with like neighbours, and to about 0.03 electron. In our tests an imbalance of under 0.2 electron followed the gradient poorly.", "At Sc, Co and C, a coarser mesh of k-points may change the gradient by up to a quarter, or by 0.04 × 10²¹ V/m² where it is small.", "Where the asymmetry is near 1, Vzz's sign and axis say little."]}, "run_times": {"this_property": ["r²SCAN single point with electric field gradients, 2 runs (10 atoms): 16 s (1,440 k-points) and 36 s (3,072 k-points) on 16 vCPUs (Intel Xeon).", "r²SCAN single point (10 atoms, 750 k-points): 47 s on 4 vCPUs (Intel Xeon).", "Together these used 17 vCPU-minutes."]}}